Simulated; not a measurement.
{"formula": "MgFeP4O12", "space_group": "C2/c", "property": "lattice thermal conductivity", "of": {"temperature_K": 600}, "method": {"name": "the phonons' Boltzmann equation with three-phonon, four-phonon and isotope scattering but none by spins, and wave-like tunnelling between branches, on forces from r²SCAN+U", "program": "The DFT code, and phono3py 4.13, with our own scripts for the force constants, the four-phonon rates and the isotopes' scattering", "known_error": "In our test of r²SCAN near 300 K on 44 crystals that are bonded in three dimensions, it lay typically 13% above single crystals' measured values and 50% above polycrystals', and one in ten was off by a factor of 2. None of those was a metal or a magnet, or held hydrogen. Our first tests had four-phonon rates from the quartic constants alone. With this record's method, on r²SCAN's or r²SCAN+rVV10's forces from the DFT code, 68 crystals' conductivities near 300 K lay a median of 12% above their measured values, and missed them by a factor of 1.3 on average. Most of those have no molecular ion."}, "notes": ["The crystal is taken as perfectly ordered, and any mixing of its elements on one kind of site, as in a solid solution, would usually lower the conductivity, and greatly if their masses differ widely.", "The conductivity is a mean over directions, for the perfect lattice as it is at 0 K, whether or not that survives to this temperature.", "The force constants were fitted to the forces in 70 randomly displaced supercells, with Born charges found by perturbation theory with PBEsol+U, on the crystal as relaxed in that, with a U of 3.5 eV on Fe.", "The forces are those of the antiferromagnetic state that was calculated, at 0 K. Heat that the spins carry is left out, and so is their scattering of phonons. That scattering would lower the lattice's part, above all where the spins are disordered. In our test at 300 K, MnF₂, MnO and MnTe, and NiO and Fe₂O₃ with a U, came out at 0.7 to 1.4 times their measured conductivities, but Cr₂O₃ at 3.4 times.", "The strongest bonds set the cubic forces' share, which says little of a loosely held atom.", "The carriers' medians are weighted by the heat that each mode carries, and that of the free path needn't be the product of the other two. These medians follow whichever modes still carry the heat, so more scattering can raise them.", "Branches are counted from the lowest at each wavevector.", "The phonons' mesh has 150 wavevectors, and a listed mode's share of the heat is that of all its equivalent wavevectors together. The modes nearest Γ also stand for the longer waves that the mesh misses, so their shares, and those of the lowest frequencies, depend on the mesh. The four-phonon rates are sampled at random, so the lifetime and share of a mode that is scattered mostly that way can be far off.", "Tunnelling between branches is in the conductivity, and is left out of the shares of the heat and of the medians.", "An element's sites are numbered in the order in which the structure lists them.", "The heat capacity and the diffusivity too are the vibrations' alone.", "Wavevectors q are in the reciprocal axes of the conventional cell.", "The remaining notes are on the crystal's structure and ground state.", "In our tests on oxides, the gap in r²SCAN with a U missed measured ones by 0.5 eV on average, and was about as often too wide as too narrow.", "r²SCAN+U can choose the wrong magnetic order, or give one to a crystal that really has none."], "values": {"conductivity_W_per_m_K": 1.6, "conductivity_by_axis_W_per_m_K": {"a": 1.4, "b": 1.9, "c": 1.5}, "principal_conductivities_W_per_m_K": [1.4, 1.6, 1.9], "isotopically_pure_conductivity_W_per_m_K": 1.6, "conductivity_in_100_nm_grains_W_per_m_K": 1.5, "conductivity_by_axis_within_one_100_nm_grain_W_per_m_K": {"a": 1.4, "b": 1.7, "c": 1.4}, "frequency_below_which_heat_is_carried_in_100_nm_grains_cm-1": {"50%": 72, "90%": 517}, "percent_of_heat_by_the_lowest_three_branches_in_100_nm_grains": 53, "lattice_thermal_diffusivity_mm2_per_s": 0.56, "isochoric_heat_capacity_MJ_per_m3_K": 2.92, "heat_carriers": {"median_free_path_nm": 4.5, "median_speed_km_per_s": 3.0, "median_lifetime_ps": 1.8, "percent_of_heat_capacity_that_carries_half_the_heat": 0.67}, "frequency_below_which_heat_is_carried_cm-1": {"50%": 65, "90%": 497}, "percent_of_heat_by_frequency_cm-1": {"0 to 200": 81, "200 to 400": 8, "400 to 600": 3, "600 to 800": 1, "800 to 1000": 0, "1000 to 1200": 4, "over 1200": 2}, "percent_of_heat_by_branch": {"1": 20, "2": 24, "3": 14, "4": 1, "5": 1, "6": 2, "7 to 108": 37}, "modes_that_carry_the_most_heat": [{"branch": 3, "at": "q = (0, 1/5, 0)", "equivalent_wavevectors": 2, "frequency_cm-1": 54, "speed_km_per_s": 6.4, "lifetime_ps": 5.2, "percent_of_heat": 4.9}, {"branch": 2, "at": "q = (0, 1/5, 1/5)", "equivalent_wavevectors": 4, "frequency_cm-1": 40, "speed_km_per_s": 3.6, "lifetime_ps": 7.6, "percent_of_heat": 3.9}, {"branch": 1, "at": "q = (0, 1/5, 0)", "equivalent_wavevectors": 2, "frequency_cm-1": 30, "speed_km_per_s": 3.6, "lifetime_ps": 9.9, "percent_of_heat": 3.0}, {"branch": 2, "at": "q = (1/3, 0, −1/5)", "equivalent_wavevectors": 2, "frequency_cm-1": 37, "speed_km_per_s": 3.7, "lifetime_ps": 7.7, "percent_of_heat": 3.0}, {"branch": 1, "at": "q = (0, 0, 1/5)", "equivalent_wavevectors": 2, "frequency_cm-1": 28, "speed_km_per_s": 3.6, "lifetime_ps": 10, "percent_of_heat": 2.9}, {"branch": 1, "at": "q = (1/3, 1/5, −1/5)", "equivalent_wavevectors": 4, "frequency_cm-1": 42, "speed_km_per_s": 3.2, "lifetime_ps": 5.5, "percent_of_heat": 2.5}, {"branch": 2, "at": "q = (1/3, 1/5, 0)", "equivalent_wavevectors": 4, "frequency_cm-1": 50, "speed_km_per_s": 3.6, "lifetime_ps": 4.5, "percent_of_heat": 2.4}, {"branch": 1, "at": "q = (0, 1/5, 1/5)", "equivalent_wavevectors": 4, "frequency_cm-1": 36, "speed_km_per_s": 3.1, "lifetime_ps": 5.8, "percent_of_heat": 2.2}], "heat_capacity_weighted_anharmonic_linewidth_percent_of_frequency": 3.9, "cubic_forces_at_classical_thermal_displacements_percent_of_harmonic": 18, "four_phonon_percent_of_heat_carrying_phonons_scattering": 29, "tunnelling_percent_of_conductivity": 41}, "structure": {"cell": {"a": 11.86, "b": 8.301, "c": 10.035, "beta": 119.12}, "sites": [["Mg", "4e", 0, 0.5497, 0.25], ["Fe", "4c", 0.25, 0.25, 0], ["P", "8f", 0.01, 0.2392, 0.4784], ["P", "8f", 0.1965, 0.009, 0.6957], ["O", "8f", 0.0316, 0.379, 0.4044], ["O", "8f", 0.0436, 0.2638, 0.9143], ["O", "8f", 0.0787, 0.1113, 0.1501], ["O", "8f", 0.1428, 0.1426, 0.5647], ["O", "8f", 0.198, 0.4241, 0.8185], ["O", "8f", 0.2284, 0.0788, 0.8452]], "relaxed_in": "r²SCAN+U (U = 2.5 eV on Fe)", "starting_structure": "a calculated one from the Materials Project"}, "ground_state": {"method": "r²SCAN+U", "program": "dft", "energy_above_hull_meV_per_atom": 0, "magnetic_order": "antiferromagnetic"}, "notes_on_the_results": {"notes": ["The isotopes' scattering is by Tamura's formula, with each atom's density of modes from our own sum over 9,259 wavevectors, in place of phono3py's widths.", "The four-phonon rates are our own sum of the golden rule. Beside the quartic constants, their amplitude has the cubic ones in second order, which cancel much of the quartic term where stiff bonds swing.", "Resonances, which the three-phonon rates already count, are subtracted from the four-phonon ones, and a rate that then falls below zero is set to zero.", "The direction of the lowest principal value lies 8° from a.", "The mean conductivity may not be converged, since in the relaxation-time approximation it changes by 10% between a coarser mesh of phonons and this one.", "The conductivity along a may not be converged, since the mesh of phonons has no more wavevectors along a than the coarser one that checks it.", "The conductivity would be 28% higher without four-phonon scattering, and unchanged in the relaxation-time approximation.", "Our own correction for the longest sound waves, which phono3py's mesh samples poorly, gives 10% of the conductivity.", "The grains' walls are taken to scatter every phonon. The conductivity in grains includes 0.67 W/(m K) of tunnelling, which was calculated again with the walls' scattering added to the modes' widths. The values by axis within one grain include tunnelling.", "Tunnelling isn't calculated again for the mean values without four-phonon scattering and with one isotope of each element, but is held at 0.67 W/(m K).", "By the fitted force constants, the lowest optical mode at Γ is 77 cm⁻¹, with 92% of its kinetic energy on O (34% on O3 and 34% on O4); and the lowest mode of the waves that double the cell, at the zone-boundary point q = (1, 0, 0), is 55 cm⁻¹, with 81% of its kinetic energy on O (32% on O3 and 24% on O4) and 12% on Fe. A mode can be low because its atoms are heavy, so these shares needn't show which atom is held most loosely.", "A separate calculation of its harmonic spectrum, by frozen waves, found no imaginary mode at its own wavevectors."]}, "run_times": {"this_property": ["Drawing of randomly displaced supercells: 5 s on 4 vCPUs (AMD EPYC).", "r²SCAN+U single point, 74 runs (spin-polarised): from 20 s (108 atoms, 2 k-points) to 2.4 min (180 atoms, 6 k-points) on 16 vCPUs, summing to 75 min.", "PBEsol+U single point, 3 runs (36 atoms, spin-polarised): from 14 s (30 k-points) to 47 s (100 k-points) on 16 vCPUs (AMD EPYC), summing to 77 s.", "PBEsol+U search for the lowest filling of the orbitals (36 atoms, 9 k-points, spin-polarised, light settings): 17 s on 4 vCPUs (AMD EPYC).", "PBEsol+U relaxation (36 atoms, 30 k-points, spin-polarised, 7 steps): 23 s on 16 vCPUs (AMD EPYC).", "PBEsol+U single point with band energies, 2 runs (36 atoms, 100 k-points, spin-polarised): 45 s (bands at 76 k-points) and 57 s (bands at 70 k-points) on 16 vCPUs (AMD EPYC).", "PBEsol+U DFPT permittivity and Born charges with their ground state (36 atoms, 30 k-points, further k-points of its own for the field's response, spin-polarised): 5.2 min on 16 vCPUs (AMD EPYC).", "phono3py and our own script, phonon Boltzmann transport with three-phonon scattering and randomly sampled four-phonon processes, after a fit of force constants to given forces (36 atoms, 150 three-phonon q-points): 21 min on 16 vCPUs (AMD EPYC).", "Together these used 28 vCPU-hours."]}}